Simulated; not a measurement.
{"formula": "Cs2Rb3InCl6", "space_group": "C2/m", "property": "orbital make-up of the electronic states", "method": {"name": "r²SCAN+rVV10, with Löwdin's projections of the states", "program": "our DFT code", "known_error": "In our tests on 61 crystals, our DFT code and VASP agreed within 0.05 eV on a centre and 1 point on a share nine times in ten, but another choice of orbitals often changes a share by 10 to 60% of itself, and typically moves a centre by 0.1 eV, or by 0.3 for an early metal's d and 0.7 for a metal's p."}, "notes": ["Our DFT code projects the states on free atoms' orbitals, made orthogonal by Löwdin's method, and our own script averages over energy, so counts and shares are approximate.", "A shell's centre is the mean energy of the middle 80% of its filled states, over all its element's atoms, and its marks are the means around their 10% and 90% points. Its count includes its share of the bonds, so a formally empty shell has one too.", "Energies are from the valence-band top, and states are counted down to −17 eV. A shell may have gaps between its marks, so its centre is a mean and needn't be a level. Weight in a distant band can pull a mark far out, and the centre too.", "The shares of the highest filled and the lowest empty state are means over any states that are degenerate with them. Those within 0.3 eV can differ, since a flatter band nearby can outweigh that state.", "The rest of the states lies in shells that aren't named, such as most elements' outer s, or in no orbital, as between the atoms. Most metals' empty p shells aren't projected on, so their neighbours' counts and shares take in part of that weight.", "The empty d shell of Cs isn't projected on, so the other atoms' shares take in part of that weight.", "These states are calculated without spin–orbit coupling, which would split Cs 5p, In 5p and Rb 4p.", "The remaining notes are on the crystal's structure and ground state.", "The gap of a halide in r²SCAN+rVV10 is typically 25 to 35% too narrow, by our tests."], "values": {"filled_shells": {"Cs 5p": {"electrons_per_atom": 6.0, "centre_eV": -7.07, "lower_mark_eV": -7.2, "upper_mark_eV": -6.8}, "Rb 4p": {"electrons_per_atom": 6.0, "centre_eV": -9.51, "lower_mark_eV": -9.7, "upper_mark_eV": -9.4}, "In 5s": {"electrons_per_atom": 1.9, "centre_eV": -1.92, "lower_mark_eV": -3.5, "upper_mark_eV": 0.0}, "In 5p": {"electrons_per_atom": 0.7, "centre_eV": null, "lower_mark_eV": null, "upper_mark_eV": -1.8}, "Cl 3p": {"electrons_per_atom": 5.7, "centre_eV": -1.7, "lower_mark_eV": -2.2, "upper_mark_eV": -1.4}}, "shares_within_0.3_eV_of_the_valence_band_top_percent": {"Cl 3p": 52, "In 5s": 44, "the rest": 4}, "shares_within_0.3_eV_of_the_conduction_band_bottom_percent": {"In 5p": 68, "Cl 3p": 5, "the rest": 26}, "shares_of_the_highest_filled_state_percent": {"Cl 3p": 51, "In 5s": 47, "the rest": 2}, "shares_of_the_lowest_empty_state_percent": {"In 5p": 63, "Cl 3p": 4, "the rest": 33}}, "structure": {"cell": {"a": 20.498, "b": 4.683, "c": 9.421, "beta": 103.94}, "sites": [["Cs", "4i", 0.3353, 0, 0.1702], ["Rb", "2a", 0, 0, 0], ["Rb", "4i", 0.3325, 0, 0.6643], ["In", "2c", 0, 0, 0.5], ["Cl", "4i", 0.1629, 0, 0.0936], ["Cl", "4i", 0.1635, 0, 0.5692], ["Cl", "4i", 0.495, 0, 0.7416]], "relaxed_in": "r²SCAN+rVV10", "starting_structure": "a calculated one from the Alexandria database"}, "ground_state": {"method": "r²SCAN+rVV10", "program": "our DFT code", "energy_above_hull_meV_per_atom": 58, "magnetic_order": "none"}, "notes_on_the_results": {"notes": ["Part of In 5p lies far down, among the s bands, which pull its lower mark down to −14.0 eV, and can pull its centre too, which comes out at −3.76 eV, so neither is given as a value.", "The highest energy at which Cs 5p holds most of the states is −6.89 eV, and the next band begins 3.40 eV above that. The highest energy at which Rb 4p holds most of the states is −9.39 eV, and the next band begins 2.10 eV above that."]}, "run_times": {"this_property": ["Our DFT code, r²SCAN+rVV10 single point with density of states (12 atoms, 108 k-points, 864-point k-mesh for the density of states): 29 s on 16 vCPUs (AMD EPYC)."]}}